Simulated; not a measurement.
{"formula": "Li4SrCaSi2O8", "space_group": "Pbcm", "property": "spin–orbit splittings at the band edges", "method": {"name": "r²SCAN with spin–orbit coupling", "program": "dft", "known_error": "In our tests on 11 semiconductors with no atom heavier than tellurium, r²SCAN's split-off energies were typically 5% under the measured ones (in Carrier and Wei, arXiv:cond-mat/0403409), while its gaps are usually too narrow, and its spin splittings have had only one test against measurement (Sakano et al., arXiv:1205.3005)."}, "notes": ["The bands, and so the gap, were made self-consistent with spin–orbit coupling, with no atom moved.", "The crystal has an inversion, which with time reversal keeps every level twofold, so no band's spins are split.", "The remaining notes are on the crystal's structure and ground state.", "The gap in r²SCAN is typically 20 to 30% too narrow, by our tests."], "values": {"r²SCAN_gap_without_the_coupling_eV": 5.67, "r²SCAN_gap_with_the_coupling_eV": 5.67, "valence_top_at": "Γ", "conduction_bottom_at": "Γ", "valence_spin_splitting_meV": 0, "valence_spin_splitting_coefficient_α_eV_Å": 0, "conduction_spin_splitting_meV": 0, "conduction_spin_splitting_coefficient_α_eV_Å": 0}, "structure": {"cell": {"a": 4.975, "b": 9.911, "c": 14.031}, "sites": [["Li", "8e", 0.0162, 0.2236, 0.1281], ["Li", "8e", 0.458, 0.5032, 0.628], ["Sr", "4d", 0.4454, 0.7317, 0.25], ["Ca", "4a", 0, 0, 0], ["Si", "4c", 0.5173, 0.25, 0], ["Si", "4d", 0.0255, 0.4753, 0.25], ["O", "4d", 0.0791, 0.3114, 0.25], ["O", "4d", 0.2983, 0.0001, 0.25], ["O", "8e", 0.1661, 0.5448, 0.1555], ["O", "8e", 0.2894, 0.6648, 0.5733], ["O", "8e", 0.3215, 0.1506, 0.0617]], "relaxed_in": "r²SCAN", "starting_structure": "a calculated one from the Materials Project"}, "ground_state": {"method": "r²SCAN", "program": "dft", "energy_above_hull_meV_per_atom": 0, "magnetic_order": "none"}, "notes_on_the_results": {"notes": ["Without the coupling, neither edge is a threefold level that lies clear of the other bands, so no split-off energy is given."]}, "run_times": {"this_property": ["r²SCAN+SOC single point with band energies (64 atoms, 16 k-points, with a search for the band edges over many further k-points): 54 s on 16 vCPUs (AMD EPYC)."]}}